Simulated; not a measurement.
{"what": "The passage of one Ta atom through monolayer 1T-HfSe₂ with no defect.", "series": ["Metals through monolayer 1T-HfSe₂ with no defect (the metal changes)", "Ta through openings in monolayer 1T-HfSe₂ (the opening changes)", "Ta through sheets with no defect (the sheet changes)"], "method": "Plane-wave PAW DFT in our DFT code, with a smooth cutoff about 450 eV, Gaussian smearing of 0.01 eV, a dipole correction and a search for lower electronic states at each minimum and top. Structures, and every value that names no other method, are from r²SCAN+rVV10 on Γ alone, at its own lattice constant. The values of HSE06+rVV10, rev-vdW-DF2, RPBE are single points at those structures, and not their own minima or saddles. HSE06's rVV10 has our DFT code's own fitted damping. RPBE has no dispersion. Each value under energies includes the change that r²SCAN+rVV10 gave on a Γ-centred 3×3 k-mesh. The periodic cell is neutral, with one guest, and the sheet free-standing, with no substrate, metal film or field. Energies are static, with no zero-point or thermal terms, and with collinear spin and no spin–orbit coupling.", "search": "The learned potential PET-MAD-S 1.6 proposed the structures: it dropped the atom on up to ten spots of each face (or of one, where they're alike) and put it at 16 random places in the sheet, all within 2.5 Å of the cell's middle, and relaxed 4 ways through, of which 1 had its minima relaxed in DFT. The minima and tops given here were then relaxed in r²SCAN+rVV10, with every atom free and the cell fixed, the tops by a climbing elastic band. The atom was also dropped on any of the usual sites that those lacked in r²SCAN+rVV10 itself. The path is the lowest over all those hops, which may be joined through copies by symmetry. Hops that looked far lower than the highest weren't climbed. No path was tried on which the atom stays behind in place of one of the sheet's, so a lower route may exist.", "lab_check": "The barriers are unchecked, as we found no measured one for a metal's passage through a known opening. Against related measurements, mostly on supported sheets or bulk crystals, r²SCAN+rVV10 missed two of our marks. Taking a top under the free atom's energy plus 0.3 eV as passable, it gave 4 of 5 reported outcomes (3 of them inferred with DFT's help), but not the only one that was blocked, Au at bilayer silica. For K on graphene it gave a binding 46% (0.46 eV) stronger, and a height just over 7% lower, than those on graphite, against marks of 25% and 7%. It met our marks on 6 bond lengths in graphene's holes (1.2% off on average; 4 are EXAFS fits of N-doped carbon powders) and on adatoms' sites and magnetism (5 of 6 right, but not Co's site).", "known_errors": "The search can miss a lower path or minimum. A second one, with other random starts and twice the effort, moved 5 of 58 random cases' barriers by over 0.1 eV: one down by 0.4 eV (53%), and four up by 8 to 14%. Another learned potential led DFT to a barrier over 0.1 eV lower in 2 of 27 (by 4 to 5%), and to such a deeper minimum in 1 of 28 (by 7% of its binding). Cells about twice as large moved 10 barriers by 0.05 eV on average (1.5% of their mean, but 45% of the smallest), and their binding energies by up to 7%, though the cases that depend most on the k-mesh weren't among them. In 4 cases VASP, on the same structures, differed by up to 0.02 eV in the barrier (at most 8%) and up to 0.13 eV in the binding energy (29% of that one).", "definitions": "A minimum counts if the guest has pulled none of the sheet's atoms from its place, or else only where no other was found. A landing is the lowest such one that an atom dropped from that side relaxed into, which can lie within the sheet, or at which the proposed paths stopped at over 2.1 Å from the middle on that side, if the way from there has the same top. A barrier is the path's top over that landing, so it leaves out the energy to get away again afterwards. The binding energy is the free atom's and the empty sheet's, less that of the deepest minimum that counts, which needn't lie on the path. A height is over the sheet's middle plane, as that lies about the atom. The solid metal is bcc Ta.", "doubts": ["Some of these results are doubtful; see the notes after them."], "empty_sheet": {"cell": "Hf16Se32", "unstrained_lattice_constant_A": 3.755, "faces_are_alike": true, "widest_straight_channel_radius_to_the_nuclei_A": 1.24, "cell_moment_muB": {"r²SCAN+rVV10": 0.0, "HSE06+rVV10": 0.0, "rev-vdW-DF2": 0.0, "RPBE": 0.0}, "highest_filled_and_lowest_empty_level_from_the_upper_vacuum_eV": {"r²SCAN+rVV10": [-5.88, -4.96], "HSE06+rVV10": [-6.13, -4.84]}}, "free_atom_moment_muB": {"r²SCAN+rVV10": 3.0, "HSE06+rVV10": 3.0, "rev-vdW-DF2": 3.0, "RPBE": 3.0}, "energies": {"barrier_from_above_eV": {"r²SCAN+rVV10": 1.5, "HSE06+rVV10": 1.52, "rev-vdW-DF2": 1.3, "RPBE": 1.3}, "binding_energy_eV": {"r²SCAN+rVV10": 4.8, "HSE06+rVV10": 4.77, "rev-vdW-DF2": 5.2, "RPBE": 4.39}, "top_over_the_free_atom_eV": {"r²SCAN+rVV10": -3.3, "HSE06+rVV10": -3.25, "rev-vdW-DF2": -3.9, "RPBE": -3.09}, "deepest_minimum_over_the_solid_metal_eV": {"r²SCAN+rVV10": 3.51}, "top_over_the_solid_metal_eV": {"r²SCAN+rVV10": 5.01}}, "agreement": {"barrier_from_above": "The 4 functionals span 0.22 eV (15% of r²SCAN+rVV10's value), and agree on the sign.", "binding_energy": "The 4 functionals span 0.81 eV (17% of r²SCAN+rVV10's value), and agree on the sign.", "top_over_the_free_atom": "The 4 functionals span 0.81 eV (25% of r²SCAN+rVV10's value), and agree on the sign."}, "rates": {"about": "log₁₀ of the passages a second of an atom at the upper landing, by Arrhenius's law with an assumed, and not calculated, attempt frequency of 10¹³ per second. It leaves out getting away on the far side, and the atom's leaving by easier ways.", "at_100_C": {"r²SCAN+rVV10": -7.3, "HSE06+rVV10": -7.5, "rev-vdW-DF2": -4.6, "RPBE": -4.6, "spread_in_decades": 3.0}, "at_400_C": {"r²SCAN+rVV10": 1.8, "HSE06+rVV10": 1.6, "rev-vdW-DF2": 3.3, "RPBE": 3.3, "spread_in_decades": 1.6}}, "landing_from_above": {"height_A": 2.27, "nearest_neighbours_A": {"Se": [2.44, 2.44, 2.44], "Hf": [2.96, 2.99, 3.14]}, "guest_hirshfeld_moment_muB": 0.4, "guest_bader_charge_e": 0.9, "largest_move_of_a_sheet_atom_A": 0.29, "cell_moment_muB": {"r²SCAN+rVV10": 1.0, "HSE06+rVV10": 1.0, "rev-vdW-DF2": 1.0, "RPBE": 1.0}, "highest_filled_and_lowest_empty_level_from_the_upper_vacuum_eV": {"r²SCAN+rVV10": [-5.11, -4.83], "HSE06+rVV10": [-5.28, -4.7]}}, "top_of_the_path": {"height_A": -0.84, "nearest_neighbours_A": {"Se": [2.39, 2.64, 2.69, 2.72], "Hf": [2.81, 2.87, 3.31, 3.42]}, "guest_hirshfeld_moment_muB": 0.05, "guest_bader_charge_e": 1.08, "sheet_bonds_opened": ["Hf–Se from 2.67 to 3.35 Å", "Hf–Se from 2.67 to 4.18 Å", "Hf–Se from 2.67 to 4.18 Å"], "largest_move_of_a_sheet_atom_A": 1.18, "cell_moment_muB": {"r²SCAN+rVV10": 1.0, "HSE06+rVV10": 1.0, "rev-vdW-DF2": 1.0, "RPBE": 1.0}, "highest_filled_and_lowest_empty_level_from_the_upper_vacuum_eV": {"r²SCAN+rVV10": [-5.06, -4.87], "HSE06+rVV10": [-5.16, -4.76]}, "energy_of_bending_the_sheet_alone_eV": 4.96}, "path": {"about": "From above to below, in r²SCAN+rVV10, without the finer mesh. Energies count from the landing from above, and the images' include the smearing's entropy.", "steps": [{"minimum_eV": 0.0, "height_A": 2.27, "nearest_neighbours_A": {"Se": [2.44, 2.44, 2.44], "Hf": [2.96, 2.99, 3.14]}}, {"hop": "climbed", "top_eV": 0.5, "images_height_A": [2.27, 2.2, 1.96, 1.63, 1.32], "images_eV": [0.0, 0.09, 0.21, 0.5, 0.23], "images_cell_moment_muB": [1.0, 1.0, 1.0, 1.0, 1.0]}, {"minimum_eV": 0.23, "height_A": 1.32, "nearest_neighbours_A": {"Se": [2.45, 2.45, 2.45, 2.68], "Hf": [2.95, 2.95, 2.96]}}, {"hop": "climbed", "top_eV": 1.4, "images_height_A": [1.32, 1.22, 0.97, 0.48, 0.0, -0.41, -0.84, -1.23, -1.32], "images_eV": [0.23, 0.14, 1.29, 1.32, 1.33, 1.32, 1.4, 0.15, 0.23], "images_cell_moment_muB": [1.0, 1.0, 1.0, 1.0, 1.0, 1.0, 1.0, 1.0, 1.0], "its_dips_relaxed": [{"minimum_eV": 0.14, "height_A": 1.23, "nearest_neighbours_A": {"Se": [2.39, 2.58, 2.58, 2.82], "Hf": [2.9, 2.9, 3.31, 3.33]}}, {"minimum_eV": 0.14, "height_A": -1.23, "nearest_neighbours_A": {"Se": [2.39, 2.58, 2.58, 2.82], "Hf": [2.9, 2.9, 3.31, 3.34]}}]}, {"minimum_eV": 0.23, "height_A": -1.32, "nearest_neighbours_A": {"Se": [2.45, 2.45, 2.45, 2.68], "Hf": [2.95, 2.95, 2.96]}}, {"hop": "a copy of another by symmetry", "top_eV": 0.5, "images_height_A": [-1.32, -1.63, -1.96, -2.2, -2.27], "images_eV": [0.23, 0.5, 0.21, 0.09, 0.0], "images_cell_moment_muB": [1.0, 1.0, 1.0, 1.0, 1.0]}, {"minimum_eV": 0.0, "height_A": -2.27, "nearest_neighbours_A": {"Se": [2.44, 2.44, 2.44], "Hf": [2.96, 2.99, 3.14]}}]}, "structures": {"about": "Cartesian positions in Å, from r²SCAN+rVV10, of the guest and of 24 of the sheet's atoms about its way.", "cell": [[15.019, 0.0, 0.0], [-7.51, 13.007, 0.0], [0.0, 0.0, 17.0]], "empty": ["Hf -0.94 1.63 0.00", "Se 0.94 0.54 1.56", "Se -0.94 -0.54 -1.55", "Se -0.94 3.79 1.56", "Se -2.82 2.71 -1.56", "Hf 0.94 -1.63 0.00", "Se 2.82 -2.71 1.55", "Se 0.94 -3.79 -1.56", "Hf 2.81 1.63 0.00", "Se 4.69 0.54 1.56", "Se 2.82 -0.54 -1.56", "Hf 0.94 4.88 0.00", "Se 2.82 3.79 1.55", "Se 0.94 2.71 -1.56", "Hf 4.69 -1.62 0.00", "Se 4.69 2.71 -1.56", "Se -4.69 -2.71 1.56", "Hf -4.69 1.62 0.00", "Se -2.82 0.54 1.56", "Se -4.69 -0.54 -1.56", "Hf -0.94 -4.88 0.00", "Hf -2.82 -1.62 0.00", "Se -0.94 -2.71 1.56", "Se -2.82 -3.79 -1.55"], "landing_from_above": ["Ta -0.89 -0.52 2.24", "Hf -0.94 1.50 0.05", "Se 1.16 0.68 1.68", "Se -0.93 -0.54 -1.68", "Se -0.94 3.75 1.57", "Se -2.79 2.69 -1.53", "Hf 0.82 -1.56 0.06", "Se 2.78 -2.69 1.57", "Se 0.94 -3.76 -1.53", "Hf 2.86 1.65 -0.12", "Se 4.71 0.57 1.54", "Se 2.79 -0.56 -1.54", "Hf 0.93 4.85 0.01", "Se 2.85 3.80 1.54", "Se 0.91 2.69 -1.55", "Hf 4.66 -1.61 0.01", "Se 4.73 2.73 -1.62", "Se -4.66 -2.69 1.55", "Hf -4.75 1.67 -0.09", "Se -2.98 0.61 1.69", "Se -4.67 -0.55 -1.53", "Hf -0.92 -4.95 -0.09", "Hf -2.76 -1.59 -0.04", "Se -0.97 -2.90 1.68", "Se -2.81 -3.77 -1.54"], "top_of_the_path": ["Ta 0.10 0.19 -1.01", "Hf -1.24 2.50 -0.16", "Se 0.86 0.55 1.58", "Se -1.32 -0.87 -2.62", "Se -0.95 4.10 1.80", "Se -3.03 3.06 -1.84", "Hf 1.00 -1.95 0.69", "Se 3.07 -2.83 1.93", "Se 0.96 -3.71 -1.25", "Hf 2.84 1.61 0.21", "Se 4.78 0.54 1.67", "Se 2.59 -0.63 -1.29", "Hf 1.01 5.03 0.23", "Se 2.84 3.81 1.70", "Se 1.00 2.68 -1.46", "Hf 4.68 -1.65 0.15", "Se 4.65 2.65 -1.48", "Se -4.57 -2.62 1.28", "Hf -4.71 1.62 -0.34", "Se -2.41 0.48 0.83", "Se -4.76 -0.57 -1.82", "Hf -0.91 -5.01 0.10", "Hf -2.67 -1.75 -0.51", "Se -1.22 -2.82 1.61", "Se -2.71 -4.07 -1.72"]}, "notes_on_the_results": {"doubts": ["The finer k-mesh moved r²SCAN+rVV10's binding energy from 5.39 to 4.80 eV, so it probably depends on the cell's size too."]}, "run_times": ["relaxation with r²SCAN+rVV10 in our DFT code (3 atoms): 8 s on 8 vCPUs (AMD EPYC).", "starting structures, relaxed by the learned potential PET-MAD-S 1.6 (48 atoms): 27 s on 4 vCPUs (AMD EPYC).", "r²SCAN+rVV10 relaxations in our DFT code, with searches for lower electronic states, 9 runs (48 to 49 atoms): 54 to 819 s each on 16 vCPUs (AMD EPYC, Intel Xeon).", "a search for resting places and paths, by the learned potential PET-MAD-S 1.6 (49 atoms): 436 s on 8 vCPUs (AMD EPYC).", "r²SCAN+rVV10 climbing elastic band in our DFT code, with a search for lower electronic states at its top, 2 runs (49 atoms): 1,291 to 2,707 s each on 16 vCPUs (AMD EPYC, Intel Xeon).", "single points in our DFT code, with searches for lower electronic states, by r²SCAN+rVV10, rev-vdW-DF2, RPBE, 4 runs (1 to 49 atoms): 84 to 1,482 s each on 16 vCPUs (AMD EPYC, Intel Xeon).", "HSE06+rVV10 single point in our DFT code, started from r²SCAN+rVV10's, with searches for lower electronic states, 2 runs (49 atoms): 32 to 36 s each on one H100.", "single points in our DFT code, with searches for lower electronic states, by r²SCAN+rVV10 (48 atoms): 467 s on 16 vCPUs (Intel Xeon).", "HSE06+rVV10 single point in our DFT code, started from r²SCAN+rVV10's, with searches for lower electronic states, 2 runs (1 to 48 atoms): 16 to 27 s each on one H200.", "r²SCAN+rVV10 relaxation of the solid metal in our DFT code (1 atoms): 20 s on 8 vCPUs (AMD EPYC)."]}